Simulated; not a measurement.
{"formula": "Ba3CrU2S9", "space_group": "P-3m1", "property": "relaxed structure and formation energy", "method": {"name": "r²SCAN+rVV10", "program": "dft", "known_error": "On compounds of Pa to Cm in our tests, with or without rVV10, it missed over 50 measured formation enthalpies by 0.07 to 0.08 eV per atom and 147 volumes by 2.2% on average. Its competing phases and elements may have used any of our builds. Put on one zero, their energies agreed within 0.13 meV per atom in nine of ten, but about one magnetic run in fifty ended in another state."}, "notes": ["A learned potential took the relaxation's first steps, and DFT finished it. No distortion of lower symmetry was looked for, except any that an order of spins or orbitals brings, so the crystal may be unstable against one.", "The values with spin–orbit coupling rest on a further run, with no atom moved and the spins started along c. All the others leave it out. With Pa to Cm we haven't tested the coupling's effect on the formation energy against measurement, and it can differ much between functionals and between programs.", "The hull is built from a list of measured and predicted phases of these elements, in the same method. Most of those were relaxed by a learned potential and then loosely by DFT, which in a few left the potential's cell as it was.", "In our tests the cohesive energies of 22 transition metals missed by 0.4 eV per atom on average, and a compound carries its elements' errors in proportion.", "In our tests the cohesive energies of Th to Cm missed by up to 1 eV per atom.", "A label such as Ba1 counts that element's sites, in the structure's order.", "The formation energy is relative to bcc Ba, antiferromagnetic bcc Cr, α-U and orthorhombic S₈.", "Our list of phases has no other structure of this formula, so none was compared.", "A partly filled 5f shell has several states in r²SCAN, and a calculation can end in one that is up to 0.1 eV per atom above the lowest, with another gap and another ranking of the magnetic orders.", "The moments on uranium are the spins alone, without the orbital moment, which opposes the spin and is usually as large or larger. The real moments on uranium, and their order, may be quite different, or they may vanish.", "Uranium has no stable isotope, so this crystal is radioactive.", "r²SCAN+rVV10 can give a metal moments that are too large, or that the real one lacks, and can choose the wrong order."], "caution": "Some of these results are doubtful; see the notes after them.", "structure": {"cell": {"a": 7.106, "c": 8.714}, "sites": [["Ba", "1a", 0, 0, 0], ["Ba", "2d", "1/3", "2/3", 0.3304], ["Cr", "1b", 0, 0, 0.5], ["U", "2d", "1/3", "2/3", 0.8128], ["S", "3e", 0.5, 0, 0], ["S", "6i", 0.1572, 0.8428, 0.6583]], "relaxed_in": "r²SCAN+rVV10", "before_relaxation": {"source": "a calculated one from the Alexandria database", "space_group": "P-3m1", "cell": {"a": 7.139, "c": 8.764}, "sites": [["Ba", "1a", 0, 0, 0], ["Ba", "2d", "1/3", "2/3", 0.3319], ["Cr", "1b", 0, 0, 0.5], ["U", "2d", "1/3", "2/3", 0.8134], ["S", "3e", 0.5, 0, 0], ["S", "6i", 0.1578, 0.8422, 0.658]]}}, "values": {"formation_energy_eV_per_atom": -1.929, "energy_above_hull_meV_per_atom": 32, "cohesive_energy_eV_per_atom": 5.27, "band_gap_eV": 0.0, "states_at_fermi_level_per_eV_per_atom": 0.14, "unenhanced_sommerfeld_coefficient_mJ_per_K2_per_mol_of_atoms": 0.34, "density_g_per_cm3": 5.35, "volume_Å3_per_atom": 25.4, "magnetic_order": "ferromagnetic", "kind_of_order_is_decided_in_this_method": false, "net_moment_μB_per_formula_unit": 6.0, "formation_energy_with_spin_orbit_eV_per_atom": -1.939, "band_gap_with_spin_orbit_eV": 0.0, "states_at_fermi_level_with_spin_orbit_per_eV_per_atom": 0.27, "dimensions_of_bonding": 3, "is_polar": false, "nearest_neighbours_Å": {"Cr–S": 2.38, "U–S": 2.55, "Ba–S": 3.53}, "neighbours": {"Ba1": "12 S at 3.55 Å [BaS₁₂ cuboctahedron]", "Ba2": "12 S (3 at 3.53, 6 at 3.56 and 3 at 3.59 Å) [BaS₁₂ cuboctahedron]", "Cr": "6 S at 2.38 Å [CrS₆ octahedron]", "U": "6 S (3 at 2.55 and 3 at 2.62 Å) [US₆ octahedron, angles 85 to 95°]", "S1": "2 U at 2.62 Å (180° apart) and 4 Ba (2 at 3.53 and 2 at 3.55 Å)", "S2": "1 Cr at 2.38 Å, 1 U at 2.55 Å and 4 Ba (1 at 3.55, 2 at 3.56 and 1 at 3.59 Å)"}, "lowest_mixture_of_other_formulas": [{"formula": "Ba4Cr2US9", "space_group": "P321", "share_of_atoms": 0.495, "formation_energy_eV_per_atom": -1.982, "structure_is_from": "the Materials Project"}, {"formula": "BaU2S5", "space_group": "P2_1/c", "share_of_atoms": 0.343, "formation_energy_eV_per_atom": -2.038, "structure_is_from": "the Materials Project"}, {"formula": "Ba2US6", "space_group": "P4_2/nmc", "share_of_atoms": 0.15, "formation_energy_eV_per_atom": -1.781, "structure_is_from": "the Materials Project"}, {"formula": "Cr2S3", "space_group": "R-3", "share_of_atoms": 0.012, "formation_energy_eV_per_atom": -1.059, "structure_is_from": "the Materials Project"}], "energy_above_that_mixture_meV_per_atom": 32}, "notes_on_the_results": {"notes": ["The states at the Fermi level are averaged over about 0.1 eV. Its bands overlap so little that this average may be what gives it most of them, so they and the Sommerfeld coefficient are only rough.", "Through its 12 S, Ba1 shares faces with 6 Ba, 2 Cr and 6 U, and corners with 12 Ba. Through its 12 S, Ba2 shares faces with 6 Ba, 3 Cr and 5 U, and corners with 12 Ba. Through its 6 S, Cr shares faces with 8 Ba, and corners with 6 U. Through its 6 S, U shares faces with 8 Ba, and corners with 3 Cr and 3 U (U–S–U 180°).", "The magnetic order is undecided, since the lowest states are too close to rank with confidence.", "Any gap is under 0.05 eV, as the valence and conduction bands touch or nearly do. r²SCAN puts the filled 5f levels of uranium too high and the empty ones too low, which can close a gap, and then makes its magnetic order unreliable.", "With spin–orbit coupling it has no gap, as the valence and conduction bands, of both spins together, overlap by at least 0.03 eV. Without it there is none, as they touch.", "Its bands, in r²SCAN+rVV10, touch or overlap only slightly, and that functional can close a real gap."]}, "run_times": {"relaxation_and_ground_state": ["The learned potential PET-OMat, first guess at the structure, which DFT may not use (15 atoms): 9 s on 4 vCPUs (AMD EPYC).", "r²SCAN+rVV10 single point, 2 runs (15 atoms): 20 s (144 k-points, light settings) and 21 s (36 k-points, spin-polarised) on 4 vCPUs (Intel Xeon).", "r²SCAN+rVV10 single point, 15 runs (spin-polarised): from 7 s (15 atoms, 144 k-points, light settings) to 4.2 min (60 atoms, 96 k-points) on 16 vCPUs, summing to 14 min.", "r²SCAN+rVV10 relaxation, 2 runs (15 atoms, spin-polarised): 99 s (135 k-points, 6 steps) and 3.3 min (4×4×4 k-mesh, 8 steps) on 16 vCPUs (Intel Xeon).", "r²SCAN+rVV10 single point (15 atoms, 144 k-points, spin-polarised, light settings): 11 s on 16 vCPUs (AMD EPYC).", "r²SCAN+rVV10 single point with band energies, 3 runs (15 atoms, 384 k-points, spin-polarised): from 16 s (bands at 29 k-points) to 59 s (bands at 104 k-points) on 16 vCPUs, summing to 2.2 min.", "r²SCAN+rVV10 single point with density of states (15 atoms, 4×4×4 k-mesh, 8×8×8 k-mesh for the density of states, spin-polarised): 34 s on 16 vCPUs (Intel Xeon).", "r²SCAN+rVV10+SOC single point with density of states (15 atoms, 4×4×4 k-mesh, 8×8×8 k-mesh for the density of states): 66 s on 16 vCPUs (Intel Xeon).", "r²SCAN+rVV10+SOC single point with band energies (15 atoms, 4×4×4 k-mesh, bands at 14 k-points): 54 s on 16 vCPUs (Intel Xeon).", "Together these used 6.5 vCPU-hours."]}}